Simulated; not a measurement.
{"formula": "Rb3K(CO3)2", "space_group": "P-3m1", "property": "effective masses", "method": {"name": "r²SCAN without spin–orbit coupling or phonons, as the bare bands' conductivity masses, averaged over each edge's carriers at 300 K", "program": "The DFT code and BoltzTraP2 26.3.1", "known_error": "We have no test on bands as narrow as its holes', whose masses depend strongly on the functional, and whose real carriers often hop as small polarons, while in our tests the electrons' masses of 12 semiconductors were 8% off HSE06's."}, "notes": ["A carrier's mass is the harmonic mean over directions.", "The distance to the next band is the least at one k-point, among the states within 0.1 eV of the edge.", "Values are capped at 50 mₑ. A heavier mass is only rough, and the interpolation's noise can make it far too light.", "The remaining notes are on the crystal's structure and ground state.", "The gap in r²SCAN is typically 20 to 30% too narrow, by our tests."], "structure": {"cell": {"a": 5.92, "c": 7.021}, "sites": [["Rb", "1a", 0, 0, 0], ["Rb", "2d", "1/3", "2/3", 0.2866], ["K", "1b", 0, 0, 0.5], ["C", "2d", "1/3", "2/3", 0.7339], ["O", "6i", 0.2073, 0.7927, 0.7323]], "relaxed_in": "r²SCAN", "starting_structure": "a calculated one from the Alexandria database"}, "values": {"electron_mass_mₑ": 0.57, "electron_masses_by_direction_mₑ": {"in the ab plane": 0.65, "along c": 0.46}, "electron_density_of_states_mass_mₑ": 0.57, "effective_density_of_conduction_states_at_300_K_per_cm3": 1.1e+19, "conduction_bottom_at": "Γ", "distance_to_the_next_conduction_band_eV": 1.67, "hole_mass_mₑ": 5.3, "hole_masses_by_direction_mₑ": {"in the ab plane": 3.6, "along c": "over 50"}, "hole_density_of_states_mass_mₑ": 6.4, "effective_density_of_valence_states_at_300_K_per_cm3": 4e+20, "valence_top_at": "Γ", "distance_to_the_next_valence_band_eV": 0.03}, "ground_state": {"method": "r²SCAN", "program": "dft", "energy_above_hull_meV_per_atom": 3, "magnetic_order": "none"}, "notes_on_the_results": {"notes": ["Holes, whose edge lies at Γ: 3.63 mₑ in the ab plane and 62 along c, with a harmonic mean of 5.29. Their density-of-states mass, with all bands and valleys, is 6.36 mₑ. At the edge's own wavevector, the next band lies 0.08 eV lower. Among the states within 0.1 eV of the edge, that vertical distance falls to about 0.03 eV."]}, "run_times": {"this_property": ["r²SCAN single point with band energies, 2 runs (12 atoms, 4×4×4 k-mesh): 11 s (bands at 38 k-points) and 12 s (bands at 67 k-points) on 4 vCPUs (Intel Xeon).", "r²SCAN single point with band energies, 3 runs (12 atoms, 4×4×4 k-mesh): from 4 s (bands at 88 k-points) to 20 s (bands at 320 k-points) on 16 vCPUs, summing to 33 s.", "BoltzTraP2, band interpolation and Boltzmann transport (12 atoms, 3 bands, 165 irreducible k-points): 3 s on 4 vCPUs (AMD EPYC).", "Together these used 11 vCPU-minutes."]}}